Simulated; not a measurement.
{"formula": "GdPt", "space_group": "Pnma", "property": "relaxed structure and ground state", "method": {"name": "r²SCAN+rVV10", "program": "dft", "spin_orbit_shift_from": {"band gap": "r²SCAN+rVV10+SOC", "formation energy": "r²SCAN+rVV10+SOC"}, "in_general": "The crystal is relaxed with density functional theory in a plane-wave PAW code, using r²SCAN+rVV10, with spin. That is r²SCAN, a meta-GGA functional, with the nonlocal rVV10 term for dispersion forces. DFT starts from a learned potential's guess (PET-MAD or PET-OMat) where that lies near the starting structure, and from the starting structure too where the guess goes far. A few collinear magnetic orders are tried wherever a moment survives, and the relaxation keeps the starting symmetry unless such an order lowers it. All this is at 0 K, for perfectly ordered crystals, without zero-point energy, spin–orbit coupling or a Hubbard U."}, "caution": "Some of these results are doubtful; see the notes after them.", "values": {"volume_Å3_per_atom": 22.26, "density_g_per_cm3": 13.14, "formation_energy_eV_per_atom": -1.257, "cohesive_energy_eV_per_atom": 6.46, "band_gap_eV": 0.0, "formation_energy_with_spin_orbit_eV_per_atom": -1.225, "band_gap_with_spin_orbit_eV": 0.0, "magnetic_order": "ferromagnetic", "net_spin_moment_μB_per_formula_unit": 7.29, "largest_atomic_spin_moment_μB": 7.08}, "structure": {"cell": {"a": 7.118, "b": 4.479, "c": 5.586}, "sites": [["Gd", "4c", 0.1824, 0.25, 0.1413], ["Pt", "4c", 0.0441, 0.25, 0.6552]], "relaxed_in": "r²SCAN+rVV10", "starting_structure": "a measured one from the Crystallography Open Database", "before_relaxation": {"space_group": "Pnma", "cell": {"a": 7.164, "b": 4.458, "c": 5.574}, "sites": [["Gd", "4c", 0.185, 0.25, 0.144], ["Pt", "4c", 0.04, 0.25, 0.653]]}}, "measured": ["Measured at an unlisted temperature: a = 7.164 Å, b = 4.458 Å and c = 5.574 Å (Acta Crystallographica 14, 946, 1961; COD 2310168). The relaxed volume is the same. In the measured cell, the relaxed fractional coordinates put every atom within 0.04 Å of its measured place."], "notes_on_the_results": {"notes": ["Relaxed GdPt: space group Pnma, 8 atoms in the primitive cell, 22.26 Å³ per atom, 13.14 g/cm³", "Neighbours: Gd has 7 Pt at 2.89 to 3.06 Å and 8 Gd (4 at 3.71, 2 at 3.76 and 2 at 3.77 Å). Pt has 7 Gd at 2.89 to 3.06 Å and 2 Pt at 2.90 Å.", "Formation energy: −1.257 eV per atom, from ferromagnetic hcp Gd (space group P6_3/mmc) and fcc Pt (space group Fm-3m).", "Cohesive energy: 6.46 eV per atom, from free atoms. The elements' own are Gd 4.29, Pt 6.12. The calculated values leave out spin–orbit coupling, which lowers the cohesive energy of this crystal by 0.30 eV per atom, to 6.16. That estimate combines the change in its formation energy with those in the elements' own cohesive energies.", "Magnetism: undecided, since the lowest states are too close to rank with confidence. One has opposed spins and no net moment, and the results here are for another, which is ferromagnetic, with a net moment of 7.29 μB per formula unit (μ₀M = 1.907 T). The moments within atomic spheres, whose radii are about 0.4 of each atom's shortest bond and so grow with it, are Gd 7.08, Pt −0.05 μB.", "This is the lowest state found from 13 collinear starts. On the structure relaxed from parallel spins, rougher runs with fewer k-points give the states these energies in meV per Gd, by the share of Gd–Gd pairs that are opposed: parallel, 0; all at 3.71 Å, half at 3.77 Å and none at 5.28 Å, +3.5; all at 3.71 Å, half at 3.77 Å and all at 5.28 Å, +4.2; half at 3.71 Å, half at 3.77 Å and half at 5.28 Å, +4.5. With each relaxed and with the full k-points, the best other state lies 3.3 meV per Gd higher. The list leaves out further states, from +4.5 up.", "Band gap (r²SCAN+rVV10): none, so it is a metal. The density of states at the Fermi level, averaged over about 0.1 eV, is 0.53 per eV per atom. Its spin polarisation is 9%, in favour of the majority spin.", "In r²SCAN+rVV10 it is a metal with spin–orbit coupling and without it. The coupling lowers the density of states at the Fermi level by 0.01 per eV per atom, to 0.52.", "Spin moments in μB with the coupling (and without it, on the same k-mesh), started from the ground state's own along c: Gd 7.03 (7.07), net 7.20 (7.24) per formula unit. Orbital moments aren't counted.", "In r²SCAN+rVV10 the coupling raises the formation energy by 0.032 eV per atom, to −1.225."]}, "run_times": {"this_calculation": ["r²SCAN+rVV10 single point, 5 runs (8 atoms, spin-polarised): from 10 s (48 k-points) to 39 s (180 k-points, light settings) on 4 vCPUs, summing to 2.1 min.", "r²SCAN+rVV10 single point, 13 runs (spin-polarised): from 7 s (8 atoms, 180 k-points, light settings) to 33 s (8 atoms, 480 k-points) on 16 vCPUs, summing to 3.1 min.", "r²SCAN+rVV10 relaxation, 3 runs (8 atoms, spin-polarised): from 11 s (200 k-points, 5 steps) to 57 s (480 k-points, 4 steps) on 16 vCPUs (AMD EPYC), summing to 96 s.", "r²SCAN+rVV10 single point with band energies (8 atoms, 480 k-points, bands at 230 k-points, spin-polarised): 25 s on 16 vCPUs (Intel Xeon).", "r²SCAN+rVV10 single point with density of states (8 atoms, 96 k-points, 768-point k-mesh for the density of states, spin-polarised): 9 s on 16 vCPUs (AMD EPYC).", "r²SCAN+rVV10+SOC single point with density of states (8 atoms, 96 k-points, 768-point k-mesh for the density of states): 3.6 min on 16 vCPUs (Intel Xeon).", "Together these used 2.5 vCPU-hours."]}}